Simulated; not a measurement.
{"formula": "Cs2K2B10O17", "space_group": "C2/c", "property": "refractive index and optical absorption", "method": {"name": "r²SCAN by independent particles, moved to HSE06's gap, without excitons, local fields, phonons or spin–orbit coupling", "program": "dft", "known_error": "In our tests on 54 crystals with direct gaps over 1.2 eV, it missed the refractive index measured below the gap by 3% on average, while Abbe numbers were about a quarter too high, and absorption near the edge was often only half the measured."}, "notes": ["The onsets share the error of HSE06's gap. In our tests on 19 crystals other than halides to which it gave over 6 eV, HSE06 missed the measured gap, mostly an edge of absorption, by 0.65 eV on average, and was usually too narrow.", "The remaining notes are on the crystal's structure and ground state.", "The gap in r²SCAN is typically 20 to 30% too narrow, by our tests."], "values": {"refractive_index_at_long_wavelengths": 1.54, "electronic_permittivity": 2.38, "refractive_index_at_589_nm": 1.55, "refractive_index_at_589_nm_by_polarisation": {"at 30° from a": 1.52, "along b": 1.56, "at 17° from c": 1.58}, "birefringence_at_long_wavelengths": 0.054, "birefringence_at_589_nm": 0.056, "abbe_number": 79, "onset_of_direct_absorption_at_1_per_μm_eV": 7.32, "onset_above_band_gap_eV": 0.97, "onset_of_direct_absorption_at_10_per_μm_eV": 8.32, "direct_absorption_at_589_nm_per_μm": 0, "efficiency_of_an_ideal_solar_cell_0.5_μm_thick_by_direct_absorption_percent": 0.0}, "structure": {"cell": {"a": 22.741, "b": 6.627, "c": 11.321, "beta": 103}, "sites": [["Cs", "8f", 0.058, 0.1916, 0.0954], ["K", "8f", 0.2292, 0.0801, 0.1728], ["B", "8f", 0.0519, 0.3189, 0.7342], ["B", "8f", 0.1362, 0.3171, 0.6294], ["B", "8f", 0.1458, 0.1513, 0.8377], ["B", "8f", 0.1525, 0.2084, 0.4262], ["B", "8f", 0.1681, 0.4422, 0.9855], ["O", "4e", 0, 0.5853, 0.25], ["O", "8f", 0.0731, 0.366, 0.6347], ["O", "8f", 0.0794, 0.1837, 0.8193], ["O", "8f", 0.1343, 0.168, 0.5297], ["O", "8f", 0.1584, 0.0677, 0.343], ["O", "8f", 0.1643, 0.491, 0.1006], ["O", "8f", 0.1666, 0.4066, 0.3997], ["O", "8f", 0.1694, 0.2337, 0.7406], ["O", "8f", 0.1743, 0.2454, 0.9563]], "relaxed_in": "r²SCAN", "starting_structure": "a measured one from the Crystallography Open Database"}, "ground_state": {"method": "r²SCAN", "program": "dft", "energy_above_hull_meV_per_atom": 1, "magnetic_order": "none"}, "notes_on_the_results": {"notes": ["Every transition is moved up by 1.09 eV, which makes the least direct gap 6.38 eV, as in HSE06. The band gap in HSE06 is 6.35 eV, and without phonons nothing is absorbed between the two.", "The transition across r²SCAN's least direct gap, at Γ, is weak: its Kane energy 2|p|²/m is 0.03 eV, as a mean over polarisations. The first transition at that point whose mean Kane energy is 1 eV or more lies 2.55 eV higher.", "Direct absorption that is under 1 per μm, but can still matter in a thick piece, begins at the least direct gap of 6.38 eV.", "Some polarisation reaches 1 per μm at 7.17 eV, and at 7.48 eV all of them do, a spread of 0.31 eV. The first polarisation lies at 36° from a and the last at 48° from c, 88° apart.", "Up to 13 eV, the mean ε₂, smoothed by 0.1 eV, has a peak of 1.9 at 11.4 eV."]}, "run_times": {"this_property": ["HSE06 single point with band energies (62 atoms, 9 k-points, bands at 5 k-points): 38 s on 32 vCPUs (AMD EPYC).", "r²SCAN single point with independent-particle optics (62 atoms, 25 k-points, 348 bands, k·p interpolation between the k-points): 54 s on 16 vCPUs (AMD EPYC).", "r²SCAN single point with independent-particle optics (62 atoms, 25 k-points, 1 k-point for the optics, 114 empty bands): 32 s on 16 vCPUs (AMD EPYC).", "Together these used 43 vCPU-minutes."]}}